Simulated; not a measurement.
{"formula": "TeO3", "space_group": "C2/m", "property": "one free layer's structure and bands, and the energy to peel it off the crystal", "method": {"name": "r²SCAN+rVV10, with HSE06 for the gap that is marked so", "program": "dft", "known_error": "In our tests its exfoliation energies lay within the wide scatter of measurements for three crystals and 35% under the one measurement for a fourth, the gaps of 11 monolayers were on average a fifth narrower than tunnelling spectra give on a substrate (which itself narrows them), and the ionisation energies of three dichalcogenides were within 0.15 eV of the usual values on a substrate, so that with the narrow gaps their affinities came out 0.4 to 0.6 eV too large, while wide-gap BN's ionisation energy was 1.5 eV too small. Those tests were all without HSE06."}, "notes": ["The layer's other figures leave out spin–orbit coupling.", "The shortest contact between the crystal's layers is O–O.", "The layer was relaxed with about 14 Å of vacuum between its images, keeping its symmetry, and wasn't tested for distortions or unstable vibrations. Its cell is converged to about 0.3% by its stress, with any steps made between relaxations in fixed cells.", "The space group and the ground state are the bulk crystal's, as are the sizes of the errors in the later notes, though their warnings about the method hold for the layer too.", "The remaining notes are on the crystal's structure and ground state.", "The gap in r²SCAN+rVV10 is typically 20 to 30% too narrow, by our tests."], "caution": "Some of these results are doubtful; see the notes after them.", "structure": {"free_layer": {"layer_group_in_its_standard_setting": "p-31m", "cell": {"a": 5.163, "b": 5.163, "gamma": 120.0}, "columns": ["element", "x", "y", "height_Å"], "atoms": [["Te", 0.3333, 0.6667, 0.0], ["Te", 0.6667, 0.3333, 0.0], ["O", 0.0, 0.6211, -1.083], ["O", 0.3789, 0.3789, -1.083], ["O", 0.6211, 0.0, -1.083], ["O", 0.0, 0.3789, 1.083], ["O", 0.3789, 0.0, 1.083], ["O", 0.6211, 0.6211, 1.083]], "relaxed_in": "r²SCAN+rVV10"}, "bulk_crystal": {"cell": {"a": 5.166, "b": 8.939, "c": 4.975, "beta": 109.62}, "sites": [["Te", "4g", 0, 0.1664, 0], ["O", "4i", 0.1961, 0, 0.2314], ["O", "8j", 0.2375, 0.1885, 0.7707]], "relaxed_in": "r²SCAN+rVV10", "starting_structure": "a calculated one from the Alexandria database"}}, "values": {"exfoliation_energy_meV_per_Å2": 16.6, "exfoliation_energy_meV_per_atom": 48, "layer_band_gap_eV": 3.38, "layer_gap_is_direct": false, "layer_least_direct_gap_eV": 3.67, "layer_valence_top_at": "K", "layer_conduction_bottom_at": "Γ", "layer_band_gap_hse06_eV": 4.49, "layer_band_gap_with_spin_orbit_eV": 3.39, "layer_ionisation_energy_eV": 9.63, "layer_electron_affinity_eV": 6.25, "layer_magnetic_order": "none", "layer_thickness_between_outermost_nuclei_Å": 2.17, "layer_strain_when_freed_percent": 0.0, "layer_spacing_in_the_crystal_Å": 4.69, "shortest_contact_between_layers_Å": 2.95}, "ground_state": {"method": "r²SCAN+rVV10", "program": "dft", "energy_above_hull_meV_per_atom": 72, "magnetic_order": "none"}, "notes_on_the_results": {"notes": ["Where the edges lie is less sure than the gap, since other valleys may come close.", "In HSE06, by the DFT code, at the same positions and without spin–orbit coupling, the layer's gap is 4.49 eV, indirect by 0.26 eV. The crystal's gap in HSE06 is 3.93 eV.", "In the DFT code's r²SCAN+rVV10, the layer's gap is 3.39 eV with spin–orbit coupling and 3.38 eV without.", "The remaining notes are on the crystal's structure and ground state.", "The crystal lies 72 meV per atom above another structure of this formula, a measured one (COD 7035629) in space group R-3c, whose strongest bonds, judged by their lengths, form a three-dimensional network."]}, "run_times": {"this_property": ["r²SCAN+rVV10 single point, 11 runs (8 atoms): from 6 s to 11 s (both of those: 150 k-points) on 4 vCPUs, summing to 90 s.", "r²SCAN+rVV10 relaxation in a fixed cell, 2 runs (8 atoms, 25 k-points, cell with vacuum): 8 s (5 steps) and 8 s (4 steps) on 4 vCPUs (Intel Xeon).", "r²SCAN+rVV10 single point with band energies, 4 runs (8 atoms, 25 k-points, cell with vacuum): from 11 s (bands at 37 k-points) to 18 s (bands at 45 k-points) on 4 vCPUs (AMD EPYC), summing to 57 s.", "r²SCAN+rVV10 single point with band energies, 2 runs (8 atoms, 25 k-points, bands at 63 k-points, cell with vacuum): 8 to 9 s each on 16 vCPUs (AMD EPYC).", "HSE06 single point with band energies, 2 runs (8 atoms): 16 s (100 k-points, bands at 2 k-points) and 19 s (32 k-points, bands at 1 k-point, cell with vacuum) on 16 vCPUs (AMD EPYC).", "r²SCAN+rVV10+SOC single point with band energies (8 atoms, 32 k-points, bands at 11 k-points, cell with vacuum): 6 s on 16 vCPUs (AMD EPYC).", "Together these used 26 vCPU-minutes."]}}